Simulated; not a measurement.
{"formula": "LiSrN", "space_group": "P4_2/mmc", "property": "lattice thermal conductivity", "of": {"temperature_K": 600}, "method": {"name": "the phonons' Boltzmann equation with three-phonon, four-phonon and isotope scattering, and wave-like tunnelling between branches, on forces from r²SCAN", "program": "The DFT code, phono3py 4.13 and FourPhonon 1.3, with our own scripts for the force constants", "known_error": "In our test of r²SCAN near 300 K on 7 crystals with such strongly damped phonons, it was typically a factor of 1.4 from the measured value, and mostly too low."}, "notes": ["The crystal is taken as perfectly ordered, and any mixing of its elements on one kind of site, as in a solid solution, would usually lower the conductivity, and greatly if their masses differ widely.", "The conductivity is a mean over directions, for the perfect lattice as it is at 0 K, whether or not that survives to this temperature.", "The force constants were fitted to the forces in 108 randomly displaced supercells, with Born charges found by perturbation theory with r²SCAN.", "The strongest bonds set the cubic forces' share, which says little of a loosely held atom.", "The carriers' medians are weighted by the heat that each mode carries, and that of the free path needn't be the product of the other two. These medians follow whichever modes still carry the heat, so more scattering can raise them.", "Branches are counted from the lowest at each wavevector.", "The phonons' mesh has 2,025 wavevectors, and a listed mode's share of the heat is that of all its equivalent wavevectors together. The modes nearest Γ also stand for the longer waves that the mesh misses, so their shares, and those of the lowest frequencies, depend on the mesh.", "Tunnelling between branches is in the conductivity, and is left out of the shares of the heat and of the medians.", "Wavevectors q are in the reciprocal axes of the conventional cell."], "caution": "Some of these results are doubtful; see the notes after them.", "structure": {"cell": {"a": 3.911, "c": 7.059}, "sites": [["Li", "2a", 0, 0, 0], ["Sr", "2f", 0.5, 0.5, 0.25], ["N", "2c", 0, 0.5, 0]], "relaxed_in": "r²SCAN", "starting_structure": "a calculated one from the Materials Project"}, "values": {"conductivity_W_per_m_K": 5.7, "conductivity_by_axis_W_per_m_K": {"a": 6.7, "b": 6.7, "c": 3.8}, "isotopically_pure_conductivity_W_per_m_K": 5.8, "conductivity_in_100_nm_grains_W_per_m_K": 4.8, "conductivity_by_axis_within_one_100_nm_grain_W_per_m_K": {"a": 5.6, "b": 5.6, "c": 3.0}, "frequency_below_which_heat_is_carried_in_100_nm_grains_cm-1": {"50%": 94, "90%": 325}, "percent_of_heat_by_the_lowest_three_branches_in_100_nm_grains": 61, "lattice_thermal_diffusivity_mm2_per_s": 2.6, "isochoric_heat_capacity_MJ_per_m3_K": 2.19, "heat_carriers": {"median_free_path_nm": 14, "median_speed_km_per_s": 2.8, "median_lifetime_ps": 5.6, "percent_of_heat_capacity_that_carries_half_the_heat": 4.4}, "frequency_below_which_heat_is_carried_cm-1": {"50%": 85, "90%": 301}, "percent_of_heat_by_frequency_cm-1": {"0 to 50": 22, "50 to 100": 39, "100 to 150": 13, "150 to 200": 3, "200 to 250": 8, "250 to 300": 5, "300 to 350": 4, "350 to 400": 3, "over 400": 3}, "percent_of_heat_by_branch": {"1": 26, "2": 23, "3": 18, "4": 3, "5": 3, "6": 2, "7 to 18": 25}, "modes_that_carry_the_most_heat": [{"branch": 3, "at": "q = (1/15, 0, 0)", "equivalent_wavevectors": 4, "frequency_cm-1": 33, "speed_km_per_s": 5.7, "lifetime_ps": 24, "percent_of_heat": 2.1}, {"branch": 3, "at": "q = (1/15, 0, 1/9)", "equivalent_wavevectors": 8, "frequency_cm-1": 42, "speed_km_per_s": 5.2, "lifetime_ps": 12, "percent_of_heat": 1.5}, {"branch": 3, "at": "q = (1/15, 1/15, 0)", "equivalent_wavevectors": 4, "frequency_cm-1": 41, "speed_km_per_s": 5.0, "lifetime_ps": 23, "percent_of_heat": 1.3}, {"branch": 3, "at": "q = (2/15, 1/15, 1/9)", "equivalent_wavevectors": 16, "frequency_cm-1": 70, "speed_km_per_s": 4.6, "lifetime_ps": 8.2, "percent_of_heat": 1.2}, {"branch": 2, "at": "q = (1/15, 0, 1/9)", "equivalent_wavevectors": 8, "frequency_cm-1": 27, "speed_km_per_s": 3.4, "lifetime_ps": 24, "percent_of_heat": 1.2}, {"branch": 1, "at": "q = (1/15, 0, 0)", "equivalent_wavevectors": 4, "frequency_cm-1": 14, "speed_km_per_s": 2.4, "lifetime_ps": 69, "percent_of_heat": 1.1}, {"branch": 3, "at": "q = (1/15, 1/15, 1/9)", "equivalent_wavevectors": 8, "frequency_cm-1": 48, "speed_km_per_s": 4.8, "lifetime_ps": 11, "percent_of_heat": 1.0}, {"branch": 1, "at": "q = (1/15, 1/15, 1/9)", "equivalent_wavevectors": 8, "frequency_cm-1": 30, "speed_km_per_s": 3.1, "lifetime_ps": 26, "percent_of_heat": 1.0}], "heat_capacity_weighted_anharmonic_linewidth_percent_of_frequency": 4.4, "cubic_forces_at_classical_thermal_displacements_percent_of_harmonic": 26, "four_phonon_percent_of_heat_carrying_phonons_scattering": 13, "tunnelling_percent_of_conductivity": 7}, "ground_state": {"method": "r²SCAN", "program": "dft", "energy_above_hull_meV_per_atom": 0, "magnetic_order": "none"}, "notes_on_the_results": {"notes": ["The conductivity would be 15% higher without four-phonon scattering, and unchanged in the relaxation-time approximation.", "Our own correction for the longest sound waves, which phono3py's mesh samples poorly, gives 5% of the conductivity.", "The grains' walls are taken to scatter every phonon. The conductivity in grains includes 0.40 W/(m K) of tunnelling, which was calculated again with the walls' scattering added to the modes' widths. The values by axis within one grain include tunnelling.", "Tunnelling isn't calculated again for the mean values without four-phonon scattering and with one isotope of each element, but is held at 0.39 W/(m K).", "By the fitted force constants, the lowest optical mode at Γ is 118 cm⁻¹, moving the atoms mostly perpendicular to c, with 100% of its kinetic energy on Sr; and the lowest mode of the waves that double the cell, at Z, is 56 cm⁻¹, moving the atoms mostly perpendicular to c, with 86% of its kinetic energy on Sr. A mode can be low because its atoms are heavy, so these shares needn't show which atom is held most loosely.", "At 600 K its phonons are strongly damped. Heat then also shifts their frequencies, which is left out, and can change the value by a third or more.", "A separate calculation of its harmonic spectrum, by frozen waves, found no imaginary mode at its own wavevectors.", "The remaining notes are on the crystal's structure and ground state.", "At its size, the gap in r²SCAN is typically 20 to 40% too narrow, by our tests, and can be under half the real one."]}, "run_times": {"this_property": ["Drawing of randomly displaced supercells: 1 s on 4 vCPUs (Intel Xeon).", "r²SCAN single point, 104 runs: from 8 s (18 atoms, 12 k-points) to 26 s (30 atoms, 15 k-points) on 4 vCPUs (AMD EPYC), summing to 23 min.", "r²SCAN single point, 8 runs: from 8 s (18 atoms, 60 k-points) to 10 s (30 atoms, 20 k-points) on 16 vCPUs (AMD EPYC), summing to 70 s.", "r²SCAN DFPT permittivity and Born charges with their ground state (6 atoms, 192 k-points, further k-points of its own for the field's response): 32 s on 4 vCPUs (AMD EPYC).", "phono3py and FourPhonon, phonon Boltzmann transport with three-phonon scattering and randomly sampled four-phonon processes, after a fit of force constants to given forces (6 atoms, 2,025 three-phonon q-points): 3.5 min on 16 vCPUs (AMD EPYC).", "Together these used 2.8 vCPU-hours."]}}